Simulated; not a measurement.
{"molecule": "W(NtBu)2(NMe2)", "what": "The cross section and rate for the ionisation of bis(tert-butylimido)(dimethylamido)tungsten by electrons, with its polarisability, in the gas", "formula": "C10H24N3W", "ligands": {"NtBu": "tert-butylimido", "NMe2": "dimethylamido"}, "about": "Each species is calculated as one molecule in vacuum, in its lowest form found. Molecules are chosen to fill series, and some have never been made.", "series": ["The ions of W(NtBu)ₙ(NMe2), in the gas", "The ions of W(NtBu)2(NMe2)ₙ, in the gas"], "method": {"structure": "The lowest form found of the neutral, a doublet, from starts that the learned potential OrbMol-v2 proposed. It was relaxed in ωB97X-D3(BJ), in PySCF.", "cross_section": "The binary-encounter-Bethe (BEB) model of Kim and Rudd (Phys. Rev. A 50, 3954), a formula with no fitted constant, on the binding and kinetic energies of Hartree–Fock orbitals from PySCF 2.15.1. Those are in def2-TZVP. The level with the largest share (49%) of the orbital that ωB97X-D3(BJ)'s ion lacks is moved to ωB97M-V's vertical ionisation energy, as is any that lies above that, and the others keep Hartree–Fock's energies, which are often too deep. The rates depend strongly on those levels, so they're rougher than the peak. It's the total over all the ions that a collision gives, but leaves out excitation followed by autoionisation. Orbitals of like energies are listed together. Atoms beyond Ne have that basis uncontracted, and SBKJC core potentials, after Huo and Kim (Chem. Phys. Lett. 319, 576). Ionisation from those cores is left out.", "on_G₀W₀'s_levels": "The same sum, on ωB97X-D3(BJ)'s orbitals in that basis, with their binding energies from PySCF's G₀W₀ (density-fitted, by analytic continuation), and with no level moved. Each estimates a band of the photoelectron spectrum, without spin–orbit coupling, though beyond about 20 eV a real band often breaks up into satellites. Levels that DFT puts deeper than 40 eV only keep DFT's energies, and are marked so. A level's make-up is Löwdin's, in the free atoms' orbitals. Each spin has levels of its own, which only roughly stand for the ion's multiplets.", "dipole_and_polarisability": "ωB97M-V without its VV10 term, in PySCF, with all electrons in x2c-TZVPPall and diffuse functions. The polarisability is the electronic part alone, from the dipole in small static fields."}, "checks_against_measurements": ["On 1 measured peak cross section of a transition metal's compound, BEB on Hartree–Fock's levels is off by 0.30 Å² (2.0%), but that is too few to judge. BEB on G₀W₀'s levels is off by 9.7%.", "The rates, and the cross sections away from the peak, aren't checked.", "On 23 measured first photoelectron bands of transition metals' compounds (mostly closed shells), G₀W₀ is off by a mean of 0.25 eV (2.6%) and at most 0.7 eV, which passes the limit of 5% that was set beforehand. Their deeper levels aren't checked.", "On 16 measured polarisabilities (of hydrides, halides, three metallocenes and OsO4), ωB97M-V is off by a mean of 0.31 Å³ (3.6%), which passes the limit of 6% that was set beforehand, as do its trends. It had no case like this one, so this counts as unchecked."], "vertical_ionisation_energy_eV": {"ωB97M-V": 7.18, "PBE0-D3(BJ)": 7.04, "r²SCAN-D4": 7.01, "B2GP-PLYP-D3(BJ)": 6.85}, "Hartree–Fock_orbitals_[binding_eV,kinetic_eV,electrons]": [[8.0, 33.4, 1, "moved to the ionisation energy"], [9.3, 41.1, 2], [10.0, 35.8, 1], [10.2, 43.5, 3], [10.7, 38.7, 2], [11.0, 41.7, 2], [12.8, 34.1, 4], [13.0, 33.8, 4], [13.6, 38.4, 4], [13.8, 28.5, 4], [14.0, 35.4, 3], [14.2, 33.4, 1], [14.7, 27.1, 9], [14.9, 27.5, 1], [16.3, 27.3, 8], [16.5, 32.7, 2], [16.9, 32.1, 4], [17.0, 26.5, 2], [17.5, 30.7, 2], [19.6, 42.3, 2], [20.1, 40.7, 2], [22.9, 40.2, 2], [25.2, 34.7, 8], [26.1, 37.4, 2], [26.1, 46.8, 2], [26.9, 46.9, 2], [31.1, 42.3, 3], [31.6, 45.1, 1], [32.5, 47.5, 2], [52.2, 51.3, 1], [53.7, 49.2, 2], [55.5, 49.2, 3], [94.5, 36.7, 2], [305.5, 435.9, 20], [422.9, 601.9, 6]], "BEB_cross_section_Å²": {"8 eV": 0.116, "10 eV": 0.49, "12 eV": 1.64, "15 eV": 4.58, "20 eV": 12.5, "30 eV": 24.4, "50 eV": 34.6, "70 eV": 36.9, "100 eV": 36.1, "200 eV": 28.8, "500 eV": 17.0, "1000 eV": 10.3}, "its_peak": {"eV": 76, "Å²": 37.0}, "BEB_rate_coefficient_for_Maxwellian_electrons_m³_per_s": {"kT = 2 eV": {"value": 1e-15, "with_the_methods'_highest_and_lowest_ionisation_energies": [1e-15, 1.1e-15]}, "kT = 3 eV": {"value": 7.3e-15, "with_the_methods'_highest_and_lowest_ionisation_energies": [7.3e-15, 7.6e-15]}, "kT = 5 eV": {"value": 4.6e-14, "with_the_methods'_highest_and_lowest_ionisation_energies": [4.6e-14, 4.7e-14]}, "kT = 10 eV": {"value": 2.5e-13, "with_the_methods'_highest_and_lowest_ionisation_energies": [2.5e-13, 2.5e-13]}}, "on_G₀W₀'s_levels": {"G₀W₀_levels_[binding_eV,kinetic_eV,electrons,make-up]": [[7.3, 34.2, 1, "40% W 5d, 27% N 2p"], [8.6, 43.6, 5, "69% N 2p"], [8.7, 40.6, 1, "50% N 2p, 27% W 5d"], [9.6, 41.2, 3, "43% N 2p, 30% W 5d"], [9.8, 41.2, 1, "36% N 2p, 35% W 5d"], [11.8, 35.0, 4, "64% C 2p, 26% H 1s"], [12.0, 34.1, 4, "60% C 2p, 26% H 1s"], [12.3, 40.0, 3, "40% C 2p, 25% N 2p"], [12.7, 35.7, 4, "43% C 2p, 28% H 1s"], [12.9, 29.1, 3, "57% C 2p, 41% H 1s"], [13.3, 33.7, 2, "54% C 2p, 33% H 1s"], [13.7, 27.6, 8, "57% C 2p, 34% H 1s"], [14.0, 28.1, 2, "59% C 2p, 38% H 1s"], [14.9, 28.0, 8, "64% C 2p, 24% H 1s"], [15.0, 33.3, 2, "52% C 2p, 20% H 1s"], [15.4, 33.1, 4, "48% C 2p, 21% N 2p"], [15.6, 26.9, 2, "51% C 2p, 24% H 1s"], [16.0, 30.9, 2, "46% C 2p, 23% N 2p"], [17.3, 43.1, 2, "30% C 2p, 22% H 1s"], [17.6, 41.6, 2, "24% C 2p, 20% C 2s"], [20.2, 41.3, 2, "30% H 1s, 23% C 2s"], [22.1, 35.5, 8, "47% C 2s, 32% H 1s"], [22.5, 47.5, 4, "31% N 2s, 25% C 2s"], [22.9, 39.1, 2, "46% C 2s, 29% H 1s"], [26.3, 42.9, 4, "47% C 2s, 23% N 2s"], [27.5, 48.2, 2, "44% N 2s, 26% C 2s"], [48.6, 49.8, 3, "96% W 5p", "DFT's"], [49.1, 49.6, 3, "96% W 5p", "DFT's"], [84.5, 37.2, 2, "95% W 5s", "DFT's"], [279.6, 435.5, 20, "99% C 1s", "DFT's"], [391.7, 601.4, 6, "100% N 1s", "DFT's"]], "BEB_cross_section_Å²": {"8 eV": 0.0969, "10 eV": 1.1, "12 eV": 2.82, "15 eV": 7.41, "20 eV": 17.2, "30 eV": 30.7, "50 eV": 41.3, "70 eV": 43.3, "100 eV": 41.9, "200 eV": 32.9, "500 eV": 19.2, "1000 eV": 11.6}, "its_peak": {"eV": 72, "Å²": 43.3}, "BEB_rate_coefficient_for_Maxwellian_electrons_m³_per_s": {"kT = 2 eV": 1.7e-15, "kT = 3 eV": 1.1e-14, "kT = 5 eV": 6.5e-14, "kT = 10 eV": 3.2e-13}, "agreement": "Its first level, at 7.28 eV, is 1% above ωB97M-V's vertical ionisation energy. Its peak is 17% above that on Hartree–Fock's levels, and its rate at kT = 3 eV is 54% above theirs."}, "in_ωB97M-V": {"dipole_moment_D": 1.42, "mean_polarisability_Å³": 30.2}, "atoms_in_ωB97X-D3(BJ)_Å": "W 0.000 0.000 0.000; C 0.986 3.547 -1.300; C 1.733 2.623 -0.327; C 2.998 2.065 -0.993; C 2.099 3.387 0.954; N 0.851 1.538 0.028; H 0.703 2.993 -2.209; H 1.618 4.402 -1.592; H 0.068 3.934 -0.833; H 3.696 2.875 -1.260; H 2.732 1.515 -1.908; H 3.511 1.369 -0.311; H 2.611 2.718 1.664; H 1.192 3.776 1.441; H 2.767 4.234 0.727; C 2.675 -2.008 -1.931; C 1.184 -1.858 -2.267; C 1.007 -0.988 -3.520; C 0.547 -3.239 -2.486; N 0.516 -1.211 -1.164; H 3.127 -1.019 -1.761; H 2.800 -2.605 -1.014; H 3.215 -2.508 -2.751; H 1.493 -1.453 -4.393; H 1.451 0.006 -3.358; H -0.063 -0.854 -3.744; H 0.647 -3.853 -1.578; H 1.032 -3.768 -3.323; H -0.525 -3.133 -2.715; C -2.847 -1.004 0.048; N -1.910 0.043 0.434; C -2.581 1.204 1.004; H -3.411 -1.364 0.928; H -3.576 -0.627 -0.692; H -2.310 -1.854 -0.393; H -1.849 1.980 1.266; H -3.136 0.923 1.918; H -3.305 1.633 0.286", "run_times": ["ωB97X-D3(BJ) relaxations of a neutral species, with its vibrations, and its single points in four functionals and with spin–orbit coupling, and its ions at that structure, its Hartree–Fock orbitals and its dipole in small fields, in PySCF (38 atoms): 4,619 s on 32 vCPUs (AMD EPYC).", "ωB97X-D3(BJ) single points of a neutral and its cation, with the neutral's Hartree–Fock orbitals and G0W0 levels, in PySCF (38 atoms): 1,333 s on 32 vCPUs (Intel Xeon)."]}